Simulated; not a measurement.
{"formula": "Sr2Pd3O8", "space_group": "C2/m", "property": "elastic stiffness", "method": {"name": "r²SCAN, from the stresses under strains of about 1% with the atoms relaxed, at 0 K", "program": "dft", "known_error": "In our tests of r²SCAN on semiconductors and insulators without moments, the bulk modulus was typically 6% from the measured one (167 crystals), and the shear modulus 4%, mostly too high (57)."}, "notes": ["The constants are the independent ones, in Voigt's notation, with x along a and y in the plane of a and b.", "The first three moduli are a polycrystal's, as Hill's means of Reuss's and Voigt's bounds, and they give the sound speeds and the Debye temperature. The hydrostatic bulk modulus is a single crystal's, in the limit of zero pressure. The minimum conductivity is Cahill's estimate of what vibrations alone would carry in the same solid fully disordered, at high temperature, and isn't the crystal's.", "An elastically stable crystal can still have unstable vibrations.", "The remaining notes are on the crystal's structure and ground state.", "In our tests on compounds of Rh, Ir, Pd, Pt or Au with oxygen or a halogen, the gap in r²SCAN was typically 30 to 50% narrower than HSE06's, which may itself be too wide."], "structure": {"cell": {"a": 11.636, "b": 6.207, "c": 5.277, "beta": 109.78}, "sites": [["Sr", "4i", 0.2788, 0, 0.8339], ["Pd", "2a", 0, 0, 0], ["Pd", "4h", 0, 0.2527, 0.5], ["O", "4i", 0.0931, 0, 0.4021], ["O", "4i", 0.4009, 0, 0.5453], ["O", "8j", 0.1002, 0.2219, 0.8909]], "relaxed_in": "r²SCAN", "starting_structure": "a calculated one from the Alexandria database"}, "values": {"bulk_modulus_GPa": 121, "shear_modulus_GPa": 41.1, "young_modulus_GPa": 111, "poisson_ratio": 0.35, "elastically_stable": true, "elastic_constants_GPa": {"C11": 166, "C12": 77.0, "C13": 90.9, "C22": 193, "C23": 102, "C33": 197, "C44": 49.1, "C55": 52.2, "C66": 21.1, "C15": -4.4, "C25": -3.2, "C35": -2.0, "C46": -0.7}, "density_g_per_cm3": 5.76, "hydrostatic_bulk_modulus_GPa": 120, "bulk_modulus_bounds_GPa": [120, 122], "shear_modulus_bounds_GPa": [38.7, 43.6], "universal_anisotropy_index": 0.66, "bulk_over_shear_modulus": 2.94, "young_moduli_along_x_y_z_GPa": [118, 134, 125], "linear_compressibilities_along_x_y_z_per_TPa": [3.71, 2.65, 2.0], "longitudinal_sound_speed_km_per_s": 5.52, "transverse_sound_speed_km_per_s": 2.67, "mean_sound_speed_km_per_s": 3.0, "debye_temperature_K": 373, "minimum_lattice_thermal_conductivity_W_per_m_K": 1.1}, "ground_state": {"method": "r²SCAN", "program": "dft", "energy_above_hull_meV_per_atom": 0, "magnetic_order": "none"}, "run_times": {"this_property": ["r²SCAN relaxation in a fixed cell for the elastic constants, 9 runs (13 atoms, 120 k-points): from 7 s (1 step) to 16 s (4 steps) on 16 vCPUs (AMD EPYC), summing to 1.9 min."]}}